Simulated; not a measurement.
{"step": "cyclo[CH2CH2CHCHCH]* → CpH* + H*", "abbreviations": {"CpH": "cyclopentadiene, C5H6"}, "face": "γ-TiAl(110)", "about": "Part of a network of reactions for the thermal atomic layer deposition of TiAl on itself. The slab was cut from the crystal at rev-vdW-DF2's lattice (a = 2.808, c = 4.064 Å), and is 8.4 Å thick, with its lowest 57% of atoms held and Al outermost. Its indices are those of the usual four-atom cell, whose a is √2 times that one. In rev-vdW-DF2 it had the lowest surface energy, by only 1 to 3%, of 8 endings of 5 low-index faces that aren't polar, each in its smallest cell, at chemical potentials midway between those of the film's equilibria with its two neighbouring solids. In rev-vdW-DF2's tests of this slab with Cl, CO and an adatom, a finer k-mesh than the energies' moved an energy of adsorption by up to 0.02 eV (1.3%), a wider cell (where the site was the same) by 0.02 eV (1.4%), and more held layers by 0.09 eV (6.0%), where the percentages are of those energies' mean size. The film is taken to be this form of the crystal, though it may grow in another, or be amorphous. The clean slab has no moment in rev-vdW-DF2, but r²SCAN+rVV10 has a magnetic state that is 5 meV an atom lower, which isn't used.", "method": "Plane-wave PAW DFT in our DFT code. rev-vdW-DF2 made the structures and vibrations, from starts that learned potentials proposed, and r²SCAN+rVV10, optB88-vdW and RPBE are single points on those structures. optB88-vdW is close kin to rev-vdW-DF2, so their agreement shows little, and RPBE has no dispersion, so it binds large fragments too weakly. A star marks what is adsorbed. Each fragment is alone in its cell on a clean face, where a film that grows is crowded and rough. Energies are electronic, with no zero-point energy unless they say so. The slab is Al48Ti36, with its lowest 48 atoms held, in a cell of 1.37 nm² by 25 Å, with a dipole correction. Its k-mesh is 2×2 shifted for structures and 3×3 for energies, which are extrapolated from a Gaussian smearing of 0.2 eV. Each energy had a search for lower electronic states. rev-vdW-DF2's also tested for a magnet, and the other methods have spin only where it found one. Wavenumbers are with the slab held still, so by the reduced mass the stretch of a bond to one of its atoms is too low, by up to about half where that atom is much the lighter. Reactants and products are each at their lowest found, and apart, from runs that aren't among those timed here. Atoms count as bonded within 1.22 times the sum of their covalent radii plus 0.1 Å, and hollows of different stacking aren't told apart.", "search": "The learned potential PET-MAD began 18 scans and 40 guesses with the bonds half made, and refined the lowest, which it also tried at 24 other places. Another learned potential climbed from 32 copies of the lowest tops. DFT tried 3 of the lowest paths, and a lower one may exist. Moves between sites and conformers are taken to be faster than the step. One calculator jumped between all these structures, which is the likely cause of any warning on its trajectory's energy.", "known_errors": ["Against 15 barriers of small molecules on Ru, Rh, Ir and NiAl, derived from measurements (three are those of functionals that match molecular beams, one of them RPBE), the mean absolute error was 0.41 eV (46% of the mean size) in rev-vdW-DF2, 0.50 (55%) in r²SCAN+rVV10, 0.35 (39%) in optB88-vdW and 0.16 (18%) in RPBE. On average rev-vdW-DF2 put the 7 from the gas 0.56 eV (77%) too low, the 5 splittings on the surface 0.29 eV (31%) too low and the 3 recombinations 0.28 eV (22%) too high. In rev-vdW-DF2, 29 differences between them of over 0.2 eV (0.87 on average) were 58% off, and 86% had the right sign. So rev-vdW-DF2 missed our pass mark (0.2 eV and 25%, with differences under 50% off and 85% right in sign). RPBE met it. Trends between faces are barely tested. No measured case had a halogen, a precursor or a large ligand, or was on Mo or a silicide.", "A random 162 steps were searched again on PET-MAD alone, about three times as hard and from another seed. In rev-vdW-DF2 its top was over 0.1 eV lower (about 14% of a typical barrier) in 24, and that much higher in 11. Only 10 of the lower ones were converged saddles that lead to the products, and those were at most 0.5 eV lower.", "As a test of the program alone, VASP made r²SCAN+rVV10 single points on the same structures for 1099 steps of smaller fragments without spin. Its barriers differed from our DFT code's by a mean 0.004 eV (0.6% of their mean size), and by at most 0.03."], "outcome": "The top is a saddle that was converged on DFT's forces, with a negative curvature along its mode. DFT relaxations from its two sides gave the structures before and after it. Those could stop at 0.05 eV/Å, so either may be a shelf and no true minimum.", "top_above_the_reactants_eV": {"rev-vdW-DF2": 0.89, "r²SCAN+rVV10": 0.9, "optB88-vdW": 0.97, "RPBE": 1.08, "range": "0.19 eV, 20% of their mean size (0.08 eV without RPBE)"}, "reaction_energy_eV": {"rev-vdW-DF2": 0.0, "r²SCAN+rVV10": 0.0, "optB88-vdW": 0.03, "RPBE": 0.17, "range": "0.17 eV, of values near zero (0.03 eV without RPBE)", "signs": "too near zero to tell"}, "rates": {"about": "By transition-state theory, at kT/h over the highest in free energy of the top and the two sides, with no tunnelling, diffusion or count of equivalent paths. Where two fragments meet, a constant is per site, and is to be multiplied by both coverages. The adsorbate's atoms vibrate harmonically on a rigid slab, with imaginary modes and those under 50 cm⁻¹ raised to that, which understates the entropy of what is loosely bound.", "°C": [200, 300, 400], "forward": {"rev-vdW-DF2_zero_point_change_to_the_top_eV": -0.19, "rev-vdW-DF2_prefactor_over_the_top_at_300_°C_per_s": "4.4e+12", "log10_rate_constant_per_s": {"rev-vdW-DF2": [5.0, 6.4, 7.4], "r²SCAN+rVV10": [5.0, 6.4, 7.4], "optB88-vdW": [4.2, 5.8, 6.9], "RPBE": [3.1, 4.8, 6.0], "range": [1.9, 1.6, 1.4], "range_without_RPBE": [0.8, 0.6, 0.5]}}, "backward": {"rev-vdW-DF2_zero_point_change_to_the_top_eV": -0.05, "rev-vdW-DF2_prefactor_over_the_top_at_300_°C_per_s": "4.9e+12", "log10_rate_constant_per_s": {"rev-vdW-DF2": [3.6, 5.3, 6.4], "r²SCAN+rVV10": [3.6, 5.2, 6.4], "optB88-vdW": [3.2, 4.9, 6.1], "RPBE": [3.4, 5.1, 6.3], "range": [0.4, 0.4, 0.3], "range_without_RPBE": [0.4, 0.4, 0.3]}}}, "in_rev-vdW-DF2": {"apart": {"cyclo[CH2CH2CHCHCH]*": "C to 1 Al (×2)", "CpH*": "C to 1 Al (×2)", "H*": "H to 1 Al and 2 Ti"}, "along_the_path": {"before": {"eV_against_the_top_on_the_structures_mesh": -0.91, "parting_C5–H7_Å": 1.1, "bonded": "C to 1 Al (×2)"}, "top": {"eV_against_the_top_on_the_structures_mesh": 0.0, "parting_C5–H7_Å": 1.54, "bonded": "C to 1 Al (×3); H to 1 Al"}, "after": {"eV_against_the_top_on_the_structures_mesh": -1.03, "parting_C5–H7_Å": 2.95, "bonded": "C to 1 Al (×2); H to 1 Al and 2 Ti"}}, "at_the_top": {"bonds_to_the_slab_Å": {"C3–Al(s)": [2.27], "C5–Al(s)": [2.49], "H7–Al(s)": [1.88], "C11–Al(s)": [2.31]}, "own_bonds_Å": {"C1–C3": 1.42, "C3–C5": 1.45, "C5–C8": 1.52, "C1–C11": 1.41, "C8–C11": 1.52}, "bader_charge_e": -0.98, "bader_charges_e": {"C1": -0.06, "C3": -0.33, "C5": -0.11, "C8": 0.04, "C11": -0.35}, "work_function_eV": {"clean": 4.29, "with_it": 3.83}, "largest_move_of_a_slab_atom_Å": 0.29, "wavenumbers_cm-1": "1111i 80 89 96 164 209 229 382 517 607 680 729 785 805 866 876 937 944 1011 1036 1048 1072 1100 1199 1234 1245 1305 1363 1388 1408 2855 2939 3059 3082 3106 3122", "structure_Å": "C1 0.00 0.00 2.52; H2 -1.05 0.29 2.61; C3 0.44 -1.35 2.38; H4 -0.18 -2.22 2.59; C5 1.87 -1.34 2.20; H6 2.48 -2.22 2.43; H7 2.28 -1.39 0.71; C8 2.34 0.05 2.58; H9 3.22 0.40 2.02; H10 2.62 0.03 3.66; C11 1.09 0.89 2.41; H12 1.03 1.92 2.76; Al(s) 0.51 -1.63 0.13; Al(s) 0.70 1.25 0.16"}}, "run_times": ["a search for a fragment's poses with the learned potential PET-MAD (96 atoms): 673 s on 16 vCPUs (AMD EPYC).", "a search for a step's saddles with the learned potential PET-MAD (96 atoms): 1,179 s on 16 vCPUs (AMD EPYC).", "rev-vdW-DF2 search for a saddle and its ends in our DFT code, with the learned potential PET-MAD choosing the steps, 2 runs (96 atoms): 609 to 639 s each on 16 vCPUs (AMD EPYC, Intel Xeon).", "rev-vdW-DF2 relaxation of a slab in our DFT code (84 atoms): 24 s on 16 vCPUs (AMD EPYC).", "rev-vdW-DF2 single point on a slab in our DFT code, with a search for lower electronic states, 3 runs (84 to 96 atoms): 22 to 280 s each on 16 vCPUs (AMD EPYC).", "r²SCAN+rVV10 single point on a slab in our DFT code, with a search for lower electronic states, 2 runs (84 to 96 atoms): 85 to 348 s each on 16 vCPUs (AMD EPYC, Intel Xeon).", "optB88-vdW single point on a slab in our DFT code, with a search for lower electronic states, 2 runs (84 to 96 atoms): 35 to 58 s each on 16 vCPUs (AMD EPYC).", "RPBE single point on a slab in our DFT code, with a search for lower electronic states, 2 runs (84 to 96 atoms): 26 to 33 s each on 16 vCPUs (AMD EPYC).", "searches for saddles and their ends with a learned potential, and not DFT (96 atoms): 21 s on one shared H100.", "rev-vdW-DF2 force constants of an adsorbate by finite differences in our DFT code, 2 runs (96 atoms): 471 to 916 s each on 16 vCPUs (AMD EPYC, Intel Xeon)."]}